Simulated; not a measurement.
{"capacitor": "A film of wurtzite Al₀.₆₇Sc₀.₃₃N (0001), 8 cation planes thick, at the polar bulk's lattice, on Ti-ended TiN(111) and under W(110)", "model": "It's a periodic stack at 0 K, which starts as one domain with abrupt, coherent interfaces, though the search may move their outermost anions. The two electrodes' slabs touch across the cell's boundary, which shorts the capacitor. The cell's area is 82.9 Å², each plane has 9 of the film's cations, and the electrodes are strained onto it. The alloy is one ordered arrangement, with the same composition in every layer, and its rarer cations in zigzag chains of neighbours across the film, so its gap can differ from a random alloy's. Unless a change is named, the film starts stoichiometric, in whole bilayers. Polarisation is counted from the flat, layered form's, so it points to the metal-polar face.", "method": "Plane-wave PAW DFT in VASP 6.6.1 at 520 eV, with 3 irreducible k-points, Gaussian smearing of 0.15 eV and no spin. For each face the learned potential PET-MAD proposed structures, from a basin-hopping search of the registry and the outermost atoms' places, at one orientation of the electrode. Where it found several low ones, they were ranked by three DFT steps each, in a film of 6 cation planes whose middle was held as in the bulk. PET-MAD alone chose the two electrodes' registry on each other. The whole stack's atoms and its third cell vector were then relaxed in r²SCAN+rVV10, with PET-MAD proposing the steps. Every other method is a single point on that structure. A barrier is the distance from the Fermi level to the film's band edge, extrapolated to its outermost cations along the straight line of the electrostatic potential at its middle's atoms, whose slope is the field. In a polar (001) fluorite that line is fitted with a tail from each face, which falls to 31% a plane, so its field is the one that the middle would have without the faces' distortions. r²SCAN+rVV10's edges are those of a crystal that repeats the film's middle, on a Γ-centred mesh and without spin–orbit coupling. Each other method's edges are those, moved by its difference from r²SCAN+rVV10 in the bulk. r²SCAN+rVV10, PBEsol, LDA and RPBE, whose gaps are too small, are each self-consistent in the whole stack, as is TASK, whose gap is wider. The values with HSE06's edges keep r²SCAN+rVV10's potential and Fermi level in the stack. The polarisation is the Berry phase of the crystal that repeats the middle, and the displacement field adds the electrons' response to the film's field, by PBEsol's optical permittivity. A layer's offset is null where it lacks a fifth or more of the bulk's anions. A contact is a pair within 1.2 times the sum of its covalent radii, and isn't a bond where anions lie between two metals.", "known_errors": "These ideal interfaces miss our marks against measured ones, which are rough, oxidised and full of defects. Our 52 barriers with HSE06's edges are a mean of 0.6 eV (28%) off, counting three that we couldn't calculate as wholly wrong, and their changes between electrodes 0.47 eV (94%), with 71% of signs right. In GaN the Fermi level always came out too near the valence band, by up to 1.2 eV. In our own tests, HSE06 in the whole stack differed from its edges alone by a mean of 0.15 eV, and by up to 0.7 (25%). An electrode twice as thick moved two stacks' barriers by up to 0.07 eV (3%), and Quantum ESPRESSO matched VASP's PBEsol barriers to a mean of 0.01 eV (under 1%). The barriers' changes on switching also miss our mark. Eight are a mean of 0.7 eV (130%) from measured ones, which is worse than guessing no change. SrRuO₃'s screening length on BaTiO₃ is 2.1 and 3.4 times two measured ones. An electrode twice as thick moved two stacks' changes by 0.05 eV (14 and 10%). The four built-in voltages that we checked against measurements were a mean of 1.3 V (about 190%) off, and two had the wrong sign. These energies have no measured values to be checked against. Faces of nearly the same energy can have very different barriers, and the search can miss a lower one. Between HfO₂, Hf₀.₅Zr₀.₅O₂ and ZrO₂ on one electrode, beyond the usual shift between those films, 30% of the barriers differed by over 0.25 eV (14% of their mean), and the worst by 2.5 eV, which can reverse the change on switching. So such a difference may come from the face that was found, and not from the film or electrode.", "numerical_checks": {"polarised_upwards": "The relaxation took 13 DFT points, and left a largest force of 0.026 eV/Å. A single point with spin ended with no moment over 0.05 µB. A finer k-mesh moves PBEsol's barriers by up to 0.018 eV (0.6% of its gap), and the voltage across the film from 0.721 to 0.694 V (by 4%).", "polarised_downwards": "The relaxation took 11 DFT points, and left a largest force of 0.042 eV/Å. A single point with spin ended with no moment over 0.05 µB. A finer k-mesh moves PBEsol's barriers by up to 0.001 eV (0.0% of its gap), and the voltage across the film from -0.702 to -0.701 V (by 0%)."}, "doubts": ["Some of these results are doubtful; see the notes after them."], "the_film's_bulk": {"lattice": "stress-free", "atoms_in_its_cell": 12, "that_cell's_r²SCAN+rVV10_edges_A": [5.636, 5.657, 4.96], "angles_deg": [90.0, 90.0, 119.9], "gaps_eV": {"r²SCAN+rVV10": 3.28, "PBEsol": 2.8, "LDA": 2.75, "RPBE": 2.94, "TASK": 3.93, "HSE06": 4.2}, "the_polar_phase's_r²SCAN+rVV10_polarisation_across_the_film_uC_per_cm2": 106.3, "its_PBEsol_optical_permittivity": 5.7}, "the_bottom_electrode": {"crystal": "rock-salt TiN", "face": "Ti-ended TiN(111)", "r²SCAN+rVV10_bulk_a_b_c_A": [4.222, 4.222, 4.222], "principal_strains_to_fit_the_film_percent": [-5.1, -5.6], "atomic_planes": 7, "atoms_in_its_first_plane": {"Ti": 12}}, "the_top_electrode": {"crystal": "bcc W", "face": "W(110)", "r²SCAN+rVV10_bulk_a_b_c_A": [3.153, 3.153, 3.153], "principal_strains_to_fit_the_film_percent": [3.2, -4.7], "atomic_planes": 5, "atoms_in_its_first_plane": {"W": 12}}, "on_switching": {"about": "Each polarity has its own lowest interfaces, so these include any change in their bonding or registry, which a real electrode may not follow. The effective screening length is ε₀ times the barrier's change over the displacement field's, and is negative where that bonding outweighs the imperfect screening.", "the_bottom_electrode": {"electron_barrier_with_the_polarisation_pointing_away_less_towards_it_eV": {"r²SCAN+rVV10": -1.13, "PBEsol": -1.0, "LDA": -0.96, "RPBE": -1.03, "TASK": -1.23, "the_methods_agree_in_sign": "yes", "PBEsol_on_a_finer_k-mesh": -0.99}, "r²SCAN+rVV10_effective_screening_length_A": -0.044}, "the_top_electrode": {"electron_barrier_with_the_polarisation_pointing_away_less_towards_it_eV": {"r²SCAN+rVV10": -0.46, "PBEsol": -0.43, "LDA": -0.4, "RPBE": -0.45, "TASK": -0.49, "the_methods_agree_in_sign": "yes", "PBEsol_on_a_finer_k-mesh": -0.41}, "r²SCAN+rVV10_effective_screening_length_A": -0.018}, "built-in_voltage_as_the_top's_electron_barrier_less_the_bottom's_interpolated_to_no_displacement_field_V": {"r²SCAN+rVV10": 0.02, "PBEsol": 0.01, "LDA": 0.0, "RPBE": 0.01, "TASK": 0.07, "the_methods_agree_in_sign": "too close to tell"}, "mean_of_the_two_electron_barriers_upwards_less_downwards_eV": {"r²SCAN+rVV10": -0.33, "PBEsol": -0.28, "LDA": -0.28, "RPBE": -0.29, "TASK": -0.37, "the_methods_agree_in_sign": "yes"}, "energy_polarised_upwards_less_downwards_J_per_m2": {"r²SCAN+rVV10": -1.04, "PBEsol": -1.03, "LDA": -1.1, "RPBE": -0.98, "the_methods_agree_in_sign": "yes", "PBEsol_on_a_finer_k-mesh": -1.03}, "r²SCAN+rVV10_voltage_on_the_top_electrode_that_would_make_both_equally_stable_to_first_order_V": 0.46}, "polarised_upwards": {"outcome": "It stays polar, with 105% of the bulk's polarisation across its middle.", "between_the_outermost_cation_planes_A": 17.46, "barriers_at_the_bottom_and_top_eV": {"HSE06's edges on r²SCAN+rVV10's line-up": {"for_electrons": [1.03, 1.85], "for_holes": [3.26, 2.44]}, "r²SCAN+rVV10": {"for_electrons": [0.69, 1.51], "for_holes": [2.68, 1.86]}, "PBEsol": {"for_electrons": [0.52, 1.24], "for_holes": [2.36, 1.64]}, "LDA": {"for_electrons": [0.49, 1.18], "for_holes": [2.34, 1.66]}, "RPBE": {"for_electrons": [0.6, 1.35], "for_holes": [2.43, 1.68]}, "TASK": {"for_electrons": [0.94, 1.87], "for_holes": [3.08, 2.14]}, "PBEsol_on_a_finer_k-mesh": {"for_electrons": [0.53, 1.22], "for_holes": [2.36, 1.66]}}, "upward_field_in_the_film_MV_per_cm": {"r²SCAN+rVV10": 4.7, "PBEsol": 4.1, "LDA": 3.9, "RPBE": 4.3, "TASK": 5.3}, "r²SCAN+rVV10_in_the_middle": {"upward_polarisation_of_its_structure_at_no_field_uC_per_cm2": 111.4, "upward_displacement_field_uC_per_cm2": 113.8, "strain_across_the_film_percent": 0.7}, "r²SCAN+rVV10_cation_planes_from_the_bottom": {"height_A": [0.0, 2.47, 4.96, 7.46, 9.96, 12.45, 14.94, 17.46], "cations'_offset_above_their_layer's_anions_A": [0.63, 0.52, 0.53, 0.54, 0.53, 0.53, 0.53, 0.56], "that_offset_in_the_bulk_A": [0.5, 0.5, 0.5, 0.5, 0.5, 0.5, 0.5, 0.5], "states_at_the_Fermi_level_per_eV_and_cation": [0.059, 0.0068, 0.00076, 0.00011, 0.00028, 0.0013, 0.01, 0.047], "cations'_mean_Bader_charge_e": [2.14, 2.22, 2.23, 2.22, 2.22, 2.22, 2.22, 2.08]}, "r²SCAN+rVV10_interfaces": {"bottom": {"outermost_cations_to_the_electrode's_first_plane_A": 2.46, "that_plane's_buckling_A": 0.1, "outermost_non-metals'_heights_beyond_those_cations_A": {"N": [0.2, 0.2, 0.2, 0.82, 0.83, 0.83, 0.85, 0.86, 0.86]}, "contacts_from_the_film_to_the_electrode": [{"pair": "N–Ti", "per_nm2": 25.3, "shortest_and_mean_A": [2.22, 2.3]}, {"pair": "Al–Ti", "per_nm2": 14.5, "shortest_and_mean_A": [2.63, 2.87]}, {"pair": "Sc–Ti", "per_nm2": 14.5, "shortest_and_mean_A": [2.69, 3.18]}], "Bader_charge_of_the_electrode's_nearer_half_e_per_nm2": 5.88, "outermost_non-metals'_mean_Bader_charges_e": {"N": -2.18}, "search": "PET-MAD relaxed 192 structures, and DFT tried 2. In J/m² over the chosen one they had 0.00, 0.42 in r²SCAN+rVV10, roughly, and 0.00, 0.32 on PET-MAD."}, "top": {"outermost_cations_to_the_electrode's_first_plane_A": 2.6, "that_plane's_buckling_A": 0.35, "outermost_non-metals'_heights_beyond_those_cations_A": {"N": [-0.66, -0.62, -0.62, -0.58, -0.58, -0.56, -0.56, -0.53, -0.34]}, "contacts_from_the_film_to_the_electrode": [{"pair": "N–W", "per_nm2": 1.2, "shortest_and_mean_A": [2.73, 2.73]}, {"pair": "Al–W", "per_nm2": 19.3, "shortest_and_mean_A": [2.75, 3.03]}, {"pair": "Sc–W", "per_nm2": 18.1, "shortest_and_mean_A": [2.79, 3.51]}], "Bader_charge_of_the_electrode's_nearer_half_e_per_nm2": -3.88, "outermost_non-metals'_mean_Bader_charges_e": {"N": -2.21}, "search": "PET-MAD relaxed 192 structures, and DFT tried 4. In J/m² over the chosen one they had 0.01, 0.00, 0.28, 0.30 in r²SCAN+rVV10, roughly, and -0.11, 0.00, 0.14, 0.14 on PET-MAD."}}, "r²SCAN+rVV10_structure": {"formula": "Sc24N108Al48W60Ti48", "cell_A": [[5.636, 0.0, 0.0], [-2.818, 14.715, 0.0], [-2.034, -6.19, 41.314]], "only_these_atoms_are_printed": "those from 0.7 Å inside the outermost cations' planes to 3.7 Å outside", "atoms_x_y_z_A": "N 1.75 6.52 -3.70; N 3.18 4.10 -3.69; N 4.58 1.63 -3.69; N -1.08 11.44 -3.68; N 0.35 4.06 -3.67; N -2.47 13.92 -3.67; N 0.34 9.01 -3.67; N -1.04 6.52 -3.65; N 1.79 1.62 -3.65; N 3.14 8.97 -3.65; N 0.34 13.88 -3.64; N 1.77 11.43 -3.64; Ti 1.75 4.90 -2.50; Ti 4.57 0.00 -2.49; Ti -1.08 9.80 -2.49; Ti 0.36 7.41 -2.48; Ti 3.16 7.32 -2.48; Ti 0.35 2.42 -2.48; Ti 0.34 12.23 -2.47; Ti 3.18 2.51 -2.47; Ti 3.17 12.32 -2.46; Ti 4.59 4.89 -2.42; Ti 1.76 9.80 -2.41; Ti -1.05 14.71 -2.40; N 1.73 3.12 -0.86; N -1.09 8.02 -0.86; N 1.72 12.93 -0.85; N 4.55 1.79 -0.83; N 1.73 6.69 -0.83; N -1.09 11.60 -0.82; N 1.98 0.01 -0.20; N -0.83 4.91 -0.20; N 1.98 9.81 -0.20; Al -0.02 3.24 -0.01; Al 2.80 1.67 -0.01; Al -0.02 6.57 -0.01; Al 2.79 8.14 -0.01; Sc 2.74 4.91 0.00; Al -0.03 13.05 0.00; Al 2.80 11.47 0.00; Sc 5.55 0.01 0.01; Sc -0.09 9.82 0.01; N 0.16 6.69 16.80; N 2.96 7.99 16.84; N 0.12 12.90 16.85; N 0.07 3.11 16.88; N 2.85 1.78 16.89; N 5.43 0.00 16.90; N 2.96 11.62 16.90; N 2.71 4.87 16.93; N -0.11 9.79 17.13; Sc -0.85 4.94 17.37; Sc -0.93 14.67 17.42; Al 4.64 1.64 17.45; Sc 2.01 9.78 17.45; Al 1.94 6.52 17.47; Al 1.89 13.07 17.48; Al -0.89 8.09 17.49; Al 1.85 3.27 17.50; Al -0.89 11.48 17.54; W -0.28 9.75 19.85; W 1.69 14.69 19.98; W -0.18 2.45 20.04; W -2.17 12.22 20.04; W 0.65 12.28 20.04; W 2.65 2.33 20.05; W 3.44 4.90 20.06; W 1.57 7.37 20.11; W -1.24 7.32 20.11; W 0.70 4.92 20.13; W -1.16 14.64 20.20; W 2.54 9.76 20.20"}}, "polarised_downwards": {"outcome": "It stays polar, with 104% of the bulk's polarisation across its middle.", "between_the_outermost_cation_planes_A": 17.46, "barriers_at_the_bottom_and_top_eV": {"HSE06's edges on r²SCAN+rVV10's line-up": {"for_electrons": [2.16, 1.38], "for_holes": [2.15, 2.92]}, "r²SCAN+rVV10": {"for_electrons": [1.82, 1.04], "for_holes": [1.58, 2.35]}, "PBEsol": {"for_electrons": [1.51, 0.81], "for_holes": [1.39, 2.09]}, "LDA": {"for_electrons": [1.46, 0.78], "for_holes": [1.4, 2.08]}, "RPBE": {"for_electrons": [1.63, 0.91], "for_holes": [1.42, 2.15]}, "TASK": {"for_electrons": [2.17, 1.38], "for_holes": [1.86, 2.65]}, "PBEsol_on_a_finer_k-mesh": {"for_electrons": [1.51, 0.81], "for_holes": [1.39, 2.09]}}, "upward_field_in_the_film_MV_per_cm": {"r²SCAN+rVV10": -4.4, "PBEsol": -4.0, "LDA": -3.9, "RPBE": -4.2, "TASK": -4.5}, "r²SCAN+rVV10_in_the_middle": {"upward_polarisation_of_its_structure_at_no_field_uC_per_cm2": -110.9, "upward_displacement_field_uC_per_cm2": -113.1, "strain_across_the_film_percent": 0.5}, "r²SCAN+rVV10_cation_planes_from_the_bottom": {"height_A": [0.0, 2.51, 4.99, 7.49, 9.98, 12.47, 14.96, 17.46], "cations'_offset_above_their_layer's_anions_A": [-0.56, -0.52, -0.53, -0.53, -0.53, -0.53, -0.53, -0.55], "that_offset_in_the_bulk_A": [-0.5, -0.5, -0.5, -0.5, -0.5, -0.5, -0.5, -0.5], "states_at_the_Fermi_level_per_eV_and_cation": [0.025, 0.007, 0.001, 0.00024, 0.0001, 0.00061, 0.0046, 0.051], "cations'_mean_Bader_charge_e": [1.74, 2.22, 2.22, 2.22, 2.22, 2.22, 2.22, 2.18]}, "r²SCAN+rVV10_interfaces": {"bottom": {"outermost_cations_to_the_electrode's_first_plane_A": 2.61, "that_plane's_buckling_A": 0.23, "outermost_non-metals'_heights_beyond_those_cations_A": {"N": [-0.58, -0.58, -0.58, -0.58, -0.58, -0.58, -0.52, -0.51, -0.51]}, "contacts_from_the_film_to_the_electrode": [{"pair": "Sc–Ti", "per_nm2": 25.3, "shortest_and_mean_A": [2.78, 3.69]}, {"pair": "Al–Ti", "per_nm2": 21.7, "shortest_and_mean_A": [3.0, 3.02]}], "Bader_charge_of_the_electrode's_nearer_half_e_per_nm2": 0.01, "outermost_non-metals'_mean_Bader_charges_e": {"N": -2.23}, "search": "PET-MAD relaxed 192 structures, and DFT tried 4. In J/m² over the chosen one they had 0.00, 0.19, 0.34, 0.23 in r²SCAN+rVV10, roughly, and 0.00, 0.08, 0.09, 0.11 on PET-MAD."}, "top": {"outermost_cations_to_the_electrode's_first_plane_A": 2.57, "that_plane's_buckling_A": 0.25, "outermost_non-metals'_heights_beyond_those_cations_A": {"N": [0.14, 0.26, 0.43, 0.46, 0.63, 0.67, 0.71, 0.74, 0.91]}, "contacts_from_the_film_to_the_electrode": [{"pair": "N–W", "per_nm2": 18.1, "shortest_and_mean_A": [2.05, 2.3]}, {"pair": "Al–W", "per_nm2": 18.1, "shortest_and_mean_A": [2.68, 3.05]}, {"pair": "Sc–W", "per_nm2": 15.7, "shortest_and_mean_A": [2.7, 3.31]}], "Bader_charge_of_the_electrode's_nearer_half_e_per_nm2": 3.31, "outermost_non-metals'_mean_Bader_charges_e": {"N": -2.0}, "search": "PET-MAD relaxed 192 structures, and DFT tried 4. In J/m² over the chosen one they had 0.00, 0.02, 0.15, 0.16 in r²SCAN+rVV10, roughly, and 0.00, 0.16, 0.21, 0.25 on PET-MAD."}}, "r²SCAN+rVV10_structure": {"formula": "Sc24N108Al48Ti48W60", "cell_A": [[5.636, 0.0, 0.0], [-2.818, 14.715, 0.0], [1.09, -6.562, 41.438]], "only_these_atoms_are_printed": "those from 0.7 Å inside the outermost cations' planes to 3.7 Å outside", "atoms_x_y_z_A": "Ti 0.88 14.71 -2.76; Ti 0.86 4.89 -2.75; Ti 3.68 9.81 -2.74; Ti 5.12 2.46 -2.59; Ti 2.29 2.42 -2.59; Ti -0.51 12.29 -2.57; Ti 2.30 7.37 -2.57; Ti 2.30 12.24 -2.57; Ti -0.53 7.32 -2.57; Ti 0.85 0.01 -2.55; Ti 3.65 4.90 -2.54; Ti 0.84 9.82 -2.53; Al 0.91 11.46 -0.02; Al -1.91 13.07 -0.02; Al 3.73 3.25 -0.02; Al 0.91 1.65 -0.02; Al 3.73 6.55 -0.01; Al 0.91 8.16 -0.01; Sc 3.70 0.00 0.03; Sc 0.88 4.91 0.03; Sc 3.70 9.81 0.04; N 0.17 0.00 0.51; N 0.17 9.81 0.51; N 2.98 4.90 0.52; N 2.69 11.62 0.58; N -0.13 12.91 0.58; N 2.69 8.00 0.58; N -0.13 6.71 0.58; N 2.70 1.81 0.58; N -0.12 3.10 0.58; Al 2.72 8.16 17.37; Al 0.09 3.31 17.40; Al 2.74 11.44 17.43; Al -0.08 6.60 17.43; Al 2.89 1.69 17.43; Al -0.09 13.02 17.46; Sc -0.01 9.80 17.46; Sc 2.89 4.86 17.50; Sc 0.01 0.12 17.60; N 3.59 9.79 17.60; N 0.71 14.66 17.72; N 3.73 6.71 17.88; N 1.13 1.91 17.92; N 0.78 4.97 18.09; N 4.03 3.09 18.12; N 0.97 8.05 18.16; N 0.98 11.58 18.20; N -1.90 12.84 18.37; W 0.56 14.48 19.92; W 3.35 6.92 19.92; W -0.42 11.92 19.94; W 1.31 1.97 19.96; W -0.57 4.51 19.97; W -1.57 9.49 19.99; W 2.27 11.91 20.03; W 1.36 9.36 20.05; W 4.09 2.16 20.09; W 0.43 7.00 20.13; W 2.09 4.56 20.15; W -2.25 14.21 20.17"}}, "notes_on_the_results": {"doubts": ["The bottom electrode is strained by up to 5.6%."]}, "run_times": ["r²SCAN+rVV10 relaxation of the film's bulk crystal in VASP (12 atoms): 1,844 s on 32 vCPUs (AMD EPYC).", "r²SCAN+rVV10, PBEsol, LDA, RPBE, TASK band edges of the film's bulk crystal in VASP (12 atoms): 82 s on 32 vCPUs (Intel Xeon).", "HSE06 band edges of the film's bulk crystal in VASP (12 atoms): 927 s on 32 vCPUs (AMD EPYC).", "r²SCAN+rVV10 Berry phases and PBEsol optical permittivity of the film's bulk crystal in VASP (12 atoms): 672 s on 32 vCPUs (AMD EPYC).", "r²SCAN+rVV10 relaxation of an electrode's bulk crystal in VASP, 2 runs (2 to 8 atoms): 181 to 752 s each on 16 vCPUs (AMD EPYC).", "search for an interface's structure with the learned potential PET-MAD, 4 runs (132 to 156 atoms): 449 to 766 s each on 32 vCPUs (AMD EPYC, Intel Xeon).", "first relaxation of a capacitor with the learned potential PET-MAD, 14 runs (168 to 288 atoms): 17 to 51 s each on 8 vCPUs (AMD EPYC).", "r²SCAN+rVV10 relaxation of a capacitor in VASP, with steps from PET-MAD, 17 runs (168 to 288 atoms): 2,080 to 29,470 s each on 32 vCPUs (AMD EPYC, Intel Xeon).", "search for the contact between two electrodes with the learned potential PET-MAD (144 atoms): 101 s on 32 vCPUs (AMD EPYC).", "r²SCAN+rVV10 single point of a capacitor in VASP, with Bader charges by critic2, 2 runs (288 atoms): 4,177 to 5,563 s each on 32 vCPUs (AMD EPYC).", "PBEsol, LDA, RPBE single points of a capacitor in VASP, 2 runs (288 atoms): 4,580 to 4,869 s each on 32 vCPUs (AMD EPYC, Intel Xeon).", "PBEsol single point of a capacitor in VASP, 2 runs (288 atoms): 5,387 to 11,222 s each on 32 vCPUs (AMD EPYC, Intel Xeon).", "r²SCAN+rVV10 single point of a capacitor with spin in VASP, 2 runs (288 atoms): 14,797 to 16,913 s each on 32 vCPUs (AMD EPYC).", "TASK single point of a capacitor in VASP, 2 runs (288 atoms): 6,097 to 7,400 s each on 32 vCPUs (AMD EPYC, Intel Xeon).", "r²SCAN+rVV10 band edges and Berry phase of a crystal that repeats the film's middle in VASP, 2 runs (12 atoms): 73 to 97 s each on 32 vCPUs (AMD EPYC, Intel Xeon)."]}